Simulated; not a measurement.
{"formula": "CuGa4AlTe8", "space_group": "P-42m", "property": "spin–orbit splittings at the band edges", "method": {"name": "r²SCAN with spin–orbit coupling", "program": "dft", "known_error": "In our tests on 11 semiconductors with no atom heavier than tellurium, r²SCAN's split-off energies were typically 5% under the measured ones (in Carrier and Wei, arXiv:cond-mat/0403409), while its gaps are usually too narrow, and its spin splittings have had only one test against measurement (Sakano et al., arXiv:1205.3005)."}, "notes": ["The bands, and so the gap, were made self-consistent with spin–orbit coupling, with no atom moved.", "Coordinates of k are in the reciprocal axes of the conventional cell.", "The remaining notes are on the crystal's structure and ground state.", "The ground state's two gaps alone don't show whether spin–orbit coupling has inverted the bands.", "r²SCAN+rVV10 puts Cu's and Ag's filled d levels too high, so such a compound's gap is typically 0.6 to 1.1 eV too narrow, and can close.", "With spin–orbit coupling a gap in r²SCAN+rVV10 is usually too narrow, unless the bands are inverted, so it needn't be nearer the real one than the gap without."], "caution": "Some of these results are doubtful; see the notes after them.", "values": {"r²SCAN_gap_without_the_coupling_eV": 0.53, "r²SCAN_gap_with_the_coupling_eV": 0.35, "valence_top_at": "Γ", "conduction_bottom_at": "near k = (0.02, 0, 0)", "valence_spin_splitting_meV": 0, "valence_spin_splitting_coefficient_α_eV_Å": 0.26, "conduction_spin_splitting_meV": 12, "conduction_spin_splitting_coefficient_α_eV_Å": 0.27}, "structure": {"cell": {"a": 5.908, "c": 11.949}, "sites": [["Cu", "1a", 0, 0, 0], ["Ga", "4m", 0, 0.5, 0.2434], ["Al", "1b", 0.5, 0.5, 0.5], ["Te", "4n", 0.2321, 0.2321, 0.3837], ["Te", "4n", 0.261, 0.261, 0.887]], "relaxed_in": "r²SCAN+rVV10", "starting_structure": "a calculated one, made by putting other elements into a structure from the Materials Project or the Crystallography Open Database and relaxing it with the learned potential PET-OMat"}, "ground_state": {"method": "r²SCAN+rVV10", "program": "dft", "energy_above_hull_meV_per_atom": 8, "magnetic_order": "none"}, "notes_on_the_results": {"notes": ["In so narrow a gap the coupling may have inverted the bands, which this calculation doesn't check.", "r²SCAN's gap with the coupling, 0.35 eV, is well under HSE06's with spin–orbit coupling, 0.72, which can make the spin splittings many times too large.", "Without the coupling, the valence edge at Γ has three levels within 311 meV. With it, the second pair of levels there lies 162 meV lower than the first, and the third 652 meV lower. The closest fit to one threefold level has a split-off energy of 499 meV. That doesn't count as a value, since levels so far apart may be unrelated, and fit by chance.", "Without the coupling, the conduction edge isn't a threefold level that lies clear of the other bands, so it gets no split-off energy.", "Spins at the valence edge: the band's two branches lie within 1 meV of each other. Near Γ they part by 2αk, with a linear coefficient α of 0.26 eV Å across [0 0 1] and next to nothing along it. The two branches carry next to no spin.", "Spins at the conduction edge: the band's two branches lie 12 meV apart. The edge lies 0.022 Å⁻¹ from Γ, where time reversal makes them meet, and 1.1 meV lower than the band there. Near Γ they part by 2αk, with a linear coefficient α of 0.27 eV Å across [0 0 1] and next to nothing along it. The spins turn the opposite way to k as k goes round the point, in Dresselhaus's pattern. Their component along any one axis makes up at most 50% of their squared length, with each direction of k weighted by its splitting squared. Rashba's pattern makes up 0% of the spins' squared length, with the same weights."]}, "run_times": {"this_property": ["r²SCAN single point, 2 runs (14 atoms): 14 s (32 k-points) and 22 s (100 k-points) on 4 vCPUs (AMD EPYC).", "r²SCAN single point with band energies, 2 runs (14 atoms, 64 k-points): 16 s (bands at 31 k-points) and 21 s (bands at 58 k-points) on 16 vCPUs (AMD EPYC).", "r²SCAN+SOC single point with band energies (14 atoms, 75 k-points, with a search for the band edges over many further k-points): 91 s on 16 vCPUs (AMD EPYC).", "Together these used 37 vCPU-minutes."]}}